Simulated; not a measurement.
{"formula": "RbIO3", "space_group": "R3m", "property": "band gap under pressure", "method": {"name": "r²SCAN, from cells of slightly less and more volume with the shape and atoms relaxed, at 0 K", "program": "dft", "known_error": "In our tests of r²SCAN on nine mostly stiff crystals without moments, the gap's dE/d ln V was on average 1.0 eV from the measured one and its dE/dP 7 meV per GPa, though a soft crystal's error per GPa can be many times that."}, "notes": ["The slopes leave out spin–orbit coupling, which can change them.", "The remaining notes are on the crystal's structure and ground state.", "The gap in r²SCAN is typically 20 to 30% too narrow, by our tests.", "With spin–orbit coupling a gap in r²SCAN is usually too narrow, so it needn't be nearer the real one than the gap without."], "structure": {"cell": {"a": 6.404, "c": 7.915}, "sites": [["Rb", "3a", 0, 0, 0], ["I", "3a", 0, 0, 0.4878], ["O", "9b", 0.1445, 0.8555, 0.3796]], "relaxed_in": "r²SCAN", "starting_structure": "a calculated one from the Materials Project"}, "values": {"gap_slope_with_pressure_meV_per_GPa": -142, "gap_slope_with_log_volume_eV": 3.69, "least_direct_gap_slope_with_log_volume_eV": 3.69, "hydrostatic_bulk_modulus_GPa": 26.1}, "ground_state": {"method": "r²SCAN", "program": "dft", "energy_above_hull_meV_per_atom": 0, "band_gap_eV": 3.23, "band_gap_with_spin_orbit_eV": 3.01, "magnetic_order": "none"}, "notes_on_the_results": {"notes": ["With 2% less and more volume (steps of 0.02 in ln V), and the shape and atoms relaxed, the pressure changes by +0.56 and −0.48 GPa, which is a bulk modulus of 26.1 GPa. Each 1% of volume changes a by 0.26% and c by 0.47%.", "The r²SCAN gap changes by −75 meV when squeezed and by +73 meV when stretched, so dE/d ln V is 3.69 eV and dE/dP is −141.5 meV per GPa.", "The gap stays direct, so the least direct gap has nearly the same slope."]}, "run_times": {"this_property": ["r²SCAN relaxation in a fixed cell, 5 runs (5 atoms, 500 k-points): from 13 s (1 step) to 25 s (4 steps) on 4 vCPUs (AMD EPYC), summing to 96 s.", "r²SCAN single point with band energies, 3 runs (5 atoms, 108 k-points): from 7 s (bands at 36 k-points) to 8 s (bands at 43 k-points) on 4 vCPUs (AMD EPYC), summing to 22 s.", "Together these used 7.9 vCPU-minutes."]}}